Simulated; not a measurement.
{"formula": "VPt2", "space_group": "Immm", "property": "relaxed structure and ground state", "method": {"name": "MS2", "program": "VASP 6.6.1", "in_general": "The crystal is relaxed with density functional theory in VASP, a plane-wave PAW code, using MS2, a meta-GGA functional, with spin. DFT starts from a learned potential's guess (PET-MAD or PET-OMat) where that lies near the starting structure, and from the starting structure too where the guess goes far. A few collinear magnetic orders are tried wherever a moment survives, and the relaxation keeps the starting symmetry unless such an order lowers it. All this is at 0 K, for perfectly ordered crystals, without zero-point energy, spin–orbit coupling, a Hubbard U or long-range dispersion forces. VASP gives the energies, forces and stresses, and our own optimiser moves the atoms and the cell, with the stress corrected for the finite cutoff. In our tests, runs on one structure settled in states up to 0.17 eV per atom apart, and volumes were up to 8% too small.", "caveats": ["In our tests on magnetic metals, MS2's runs in VASP on one structure settled in states up to 0.17 eV per atom apart."]}, "values": {"volume_Å3_per_atom": 14.28, "density_g_per_cm3": 17.09, "formation_energy_eV_per_atom": -0.626, "band_gap_eV": 0.0, "magnetic_order": "antiferromagnetic", "net_spin_moment_μB_per_formula_unit": 0.0, "largest_atomic_spin_moment_μB": 0.93}, "structure": {"cell": {"a": 2.707, "b": 3.835, "c": 8.256}, "sites": [["V", "2a", 0, 0, 0], ["Pt", "4i", 0, 0, 0.3369]], "relaxed_in": "MS2", "starting_structure": "a measured one from the Crystallography Open Database", "before_relaxation": {"space_group": "Immm", "cell": {"a": 2.73, "b": 3.8, "c": 8.323}, "sites": [["V", "2a", 0, 0, 0], ["Pt", "4i", 0, 0, 0.341]]}}, "measured": ["Measured at an unlisted temperature: a = 2.730 Å, b = 3.800 Å and c = 8.323 Å (Giessen and Grant, Journal of the Less-Common Metals 8, 114, 1965; COD 1538092). The relaxed volume is 0.7% smaller. In the measured cell, the relaxed fractional coordinates put every atom within 0.04 Å of its measured place."], "notes_on_the_results": {"notes": ["Relaxed VPt₂: space group Immm, 3 atoms in the primitive cell, 14.28 Å³ per atom, 17.09 g/cm³", "Neighbours: V has 10 Pt (8 at 2.71 and 2 at 2.78 Å) and 2 V at 2.71 Å [cuboctahedron]. Pt has 7 Pt (1 at 2.69, 2 at 2.71 and 4 at 2.75 Å) and 5 V (4 at 2.71 and 1 at 2.78 Å) [cuboctahedron].", "Formation energy: −0.626 eV per atom, from bcc V (space group Im-3m) and fcc Pt (space group Fm-3m).", "Magnetism: antiferromagnetic, with no net moment. Spins are opposed in all of the V–V pairs at 2.71 Å and in all at 3.83 Å. The spins form alternating (110) layers, 2.2 Å apart. The moments within atomic spheres, whose radii are about 0.4 of each atom's shortest bond and so grow with it, are V ±0.93, Pt ±0.05 μB. A first search missed these moments, which only some starts reach. DFT often gives such a metal moments that the real one lacks, so these may not be real.", "This is the lowest state found from ten collinear starts. On the structure relaxed from parallel spins, rougher runs with fewer k-points give the states these energies in meV per V, by the share of V–V pairs that are opposed: this order (all at 2.70 Å and all at 3.79 Å), −70; all at 2.70 Å and half at 3.79 Å, −57; all at 2.70 Å and none at 3.79 Å, −49; half at 2.70 Å and all at 3.79 Å (0.6 μB on V), −10.1; no moments, 0. With each relaxed and with the full k-points, this state lies 75 meV per V below the state without moments. The list leaves out further states, from +0.7 up.", "Band gap (MS2): none, so it is a metal. The density of states at the Fermi level, averaged over about 0.1 eV, is 0.47 per eV per atom."]}, "run_times": {"this_calculation": ["VASP, MS2 single point, 13 runs (light settings): from 89 s (3 atoms, 120 k-points, spin-polarised) to 19 min (6 atoms, 288 k-points, spin-polarised) on 4 vCPUs (AMD EPYC), summing to 84 min.", "VASP, MS2 single point, 3 runs (spin-polarised): from 13 min (6 atoms, 576 k-points) to 15 min (12 atoms, 140 k-points, light settings) on 16 vCPUs (AMD EPYC), summing to 42 min.", "The learned potential PET-OMat, finite-difference Hessian to precondition DFT's relaxation, 7 runs: from 7 s (3 atoms) to 13 s (6 atoms) on 4 vCPUs (AMD EPYC), summing to 73 s.", "VASP, MS2 relaxation, 6 runs: from 2.4 min (3 atoms, 480 k-points, 3 steps) to 46 min (3 atoms, 2,560 k-points, spin-polarised, 3 steps) on 16 vCPUs, summing to 94 min.", "VASP, MS2 relaxation (6 atoms, 576 k-points, spin-polarised, 3 steps): 14 min on 32 vCPUs (Intel Xeon).", "VASP, MS2 single point with band energies (6 atoms, 576 k-points, bands at 402 k-points, spin-polarised): 23 min on 16 vCPUs (AMD EPYC).", "Together these used 55 vCPU-hours."]}}